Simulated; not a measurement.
{"formula": "Sr3Cu9Si2", "space_group": "Immm", "property": "orbital make-up of the electronic states", "method": {"name": "r²SCAN, with Löwdin's projections of the states", "program": "our DFT code", "known_error": "In our tests on 61 crystals, our DFT code and VASP agreed within 0.05 eV on a centre and 1 point on a share nine times in ten, but another choice of orbitals often changes a share by 10 to 60% of itself, and typically moves a centre by 0.1 eV, or by 0.3 for an early metal's d and 0.7 for a metal's p."}, "notes": ["Our DFT code projects the states on free atoms' orbitals, made orthogonal by Löwdin's method, and our own script averages over energy, so counts and shares are approximate.", "A shell's centre is the mean energy of the middle 80% of its filled states, over all its element's atoms, and its marks are the means around their 10% and 90% points. Its count includes its share of the bonds, so a formally empty shell has one too.", "Energies are from the Fermi level, and states are counted down to −12 eV, or −17 for Si 3p. A shell may have gaps between its marks, so its centre is a mean and needn't be a level. Weight in a distant band can pull a mark far out, and the centre too.", "Densities of states are of both spins, and are converged to about 5%, except beside narrow peaks and in dips. Those at the Fermi level are averaged over about 0.1 eV, so beside a steep edge they take in its tail.", "The rest of the states lies in shells that aren't named, such as most elements' outer s, or in no orbital, as between the atoms. Most metals' empty p shells aren't projected on, so their neighbours' counts and shares take in part of that weight.", "The empty d shell of Sr is projected on for the shares, and not for the counts.", "The d shell of Sr is wide enough to take in part of the neighbours' states, so its weight at the Fermi level can be too high."], "values": {"filled_shells": {"Cu 3d": {"electrons_per_atom": 9.8, "centre_eV": -3.18, "lower_mark_eV": -4.3, "upper_mark_eV": -2.2}, "Si 3p": {"electrons_per_atom": 3.7, "centre_eV": -3.24, "lower_mark_eV": -6.1, "upper_mark_eV": -0.5}}, "states_at_the_fermi_level_per_eV_per_atom": 0.35, "mean_states_per_eV_per_atom_in_ranges_from_the_fermi_level": {"−1.5 to 0 eV": 0.42, "−0.3 to 0 eV": 0.37, "0 to 0.3 eV": 0.37, "0 to 1.5 eV": 0.42}, "shares_at_the_fermi_level_percent": {"Sr 4d": 28, "Si 3p": 20, "Cu 3d": 18, "the rest": 34}, "states_at_the_fermi_level_per_eV_per_atom_of_its_element": {"Sr 4d": 0.45, "Cu 3d": 0.1, "Si 3p": 0.49}}, "structure": {"cell": {"a": 4.144, "b": 10.191, "c": 12.073}, "sites": [["Sr", "2a", 0, 0, 0], ["Sr", "4i", 0, 0, 0.3059], ["Cu", "2d", 0.5, 0, 0.5], ["Cu", "8l", 0, 0.2878, 0.1024], ["Cu", "8l", 0, 0.291, 0.3069], ["Si", "4h", 0, 0.2387, 0.5]], "relaxed_in": "r²SCAN", "starting_structure": "a calculated one from the Alexandria database"}, "ground_state": {"method": "r²SCAN", "program": "our DFT code", "energy_above_hull_meV_per_atom": 86, "magnetic_order": "none"}, "notes_on_the_results": {"notes": ["Within 1.5 eV of the Fermi level the density of states, per eV and atom and averaged over about 0.1 eV, is highest (0.53) at +1.15 eV. Within 1.5 eV of the Fermi level it is lowest (0.30) at +0.70 eV."]}, "run_times": {"this_property": ["Our DFT code, r²SCAN single point with density of states, 2 runs (14 atoms, 9×9×9 k-mesh, 17×17×17 k-mesh for the density of states): 3.2 to 4.0 min each on 16 vCPUs (Intel Xeon).", "Of these, the runs added for the analysis of the shells (methods run: r²SCAN) used 65 vCPU-minutes.", "Of these, the runs added for the analysis of the Fermi level (methods run: r²SCAN) used 51 vCPU-minutes.", "A calculation may also rest on runs that weren't added for it."]}}